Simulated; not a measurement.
{"formula": "VNiZn2", "space_group": "P4/mmm", "property": "optical response and colour of a metal", "method": {"name": "r²SCAN", "program": "dft", "known_error": "In our tests on 21 metals, its reflectance near 633 nm missed the measured one by 4 percentage points in the median, but by 19 to 28 in copper, TiN and AuAl₂, and in an earlier test by 38 in VN."}, "notes": ["The spectrum is that of independent particles, without local fields or spin–orbit coupling. The free electrons' damping isn't calculated, but taken as 0.1 eV. The transitions between bands are smeared by 0.1 eV, and their lifetimes, which would smooth peaks and dips, are left out.", "A reflectance is a flat surface's at normal incidence, and the colour is that of its mirror reflection in daylight. They and ε are means over polarisations. The film is free-standing and has that mean ε, and the sunlight is AM1.5G. The sphere is far smaller than the wavelength, and a value for a range is a mean over photon energy.", "These are the figures of the magnetic order that is given, and can change much with that order. The plasma energy and colour can be far off if the moments are false.", "The lowest plasmon is taken as the first energy at which ε₁ rises through zero with an ε₂ under 2, or under 5 if that zero is sharp. The strongest peak of energy loss can lie far higher. Over 8 eV ε₁ often grazes zero, so the plasmon can be many eV wide, and another zero could have counted. Its energy hasn't been tested against measurement."], "caution": "The crystal's structure or ground state is in some doubt; see the notes after the results.", "values": {"unscreened_plasma_energy_of_free_electrons_eV": 3.1, "least_unscreened_plasma_energy_over_polarisations_eV": 2.6, "polarisation_of_plasmon_and_onset": "across c", "lowest_plasmon_eV": 15.55, "interband_onset_eV": null, "reflectance_percent": {"450 nm": 57, "550 nm": 55, "633 nm": 55, "650 nm": 55}, "permittivity_at_633_nm": {"ε1": 4.5, "ε2": 23}, "interband_ε2": {"0.5 eV": 49, "0.75 eV": 29, "1 eV": 29, "1.25 eV": 29, "1.5 eV": 31, "2 eV": 23, "3 eV": 18, "5 eV": 6.9}, "colour_CIELAB": {"L*": 79, "a*": 1, "b*": -1, "C*": 2}, "sunlight_absorbed_by_an_opaque_piece_percent": 44, "daylight_through_a_10_nm_film_percent": 18, "width_of_hyperbolic_range_eV": 0.0, "absorption_of_a_small_sphere_in_water_um2_per_um3": {"400 to 700 nm": 11, "700 to 1350 nm": 4.1}, "mean_interband_ε2_from_800_to_2500_nm": 31}, "structure": {"cell": {"a": 2.656, "c": 7.259}, "sites": [["V", "1a", 0, 0, 0], ["Ni", "1b", 0, 0, 0.5], ["Zn", "2h", 0.5, 0.5, 0.274]], "relaxed_in": "r²SCAN", "starting_structure": "a calculated one from the Alexandria database"}, "ground_state": {"method": "r²SCAN", "program": "dft", "energy_above_hull_meV_per_atom": 23, "magnetic_order": "antiferromagnetic"}, "notes_on_the_results": {"notes": ["The free electrons' plasma energy is 3.10 eV (3.3 across c and 2.6 along c). The plasmon is given for light polarised across c, where the crystal conducts best. That polarisation's ε₁ first rises through zero at 0.77 eV, but with an ε₂ of 28 that is too damped to count as a plasmon. The lowest zero that is sharp, or has little loss, is the plasmon at 15.55 eV.", "Up to 8 eV, the mean ε₂ of the transitions between bands has a local peak of 50 at 0.4 eV. For light polarised across c, the ε₂ of the transitions between bands is already over 1 at 0.3 eV, the lowest energy that is looked at, so no onset is given. A clear window, in which it stays under 1 just above the plasmon, is looked for only where the plasmon lies under 5 eV.", "At 633 nm, by axis, ε is 13 + 21i across c and −12 + 27i along c. Depending on the polarisation, it reflects 50% across c and 67% along c, a contrast of 18 points by the unrounded values.", "The absorption of a small sphere of it in water has no strong, clear peak between 0.5 and 5 eV, but rises to 72 μm² per μm³ by 5 eV. The sphere's plasmon needs ε₁ near −3.5 and a small ε₂.", "From 1.66 eV to 2.63 eV, ε₁ is negative for one polarisation and positive for another, and that is the widest of several such stretches. But to count as hyperbolic it has to be larger in size than ε₂ in both, and no such range is 0.05 eV wide. Within that stretch it comes nearest at 2.00 eV, where ε is 13 + 22i across c and −11 + 25i along c.", "The remaining notes are on the crystal's structure and ground state.", "Only some starts reach its moments, and DFT often gives such a metal moments that the real one lacks, so this one's may not be real."]}, "run_times": {"this_property": ["r²SCAN single point with independent-particle optics (8 atoms, 1,125 k-points, 109 bands, k·p interpolation between the k-points, spin-polarised): 5.2 min on 4 vCPUs (Intel Xeon)."]}}